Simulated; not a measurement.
{"formula": "Sc3InAl2", "space_group": "P4/mmm", "property": "plasma frequency and Fermi velocity", "method": {"name": "r²SCAN", "program": "The DFT code and BoltzTraP2 26.3.1", "known_error": "In our tests on 28 metals, its plasma frequencies missed the measured ones by 13% in the median and were mostly too high, most of all in the magnets Fe and FeSn, at 1.7 and 2.6 times the measured."}, "notes": ["BoltzTraP2 interpolated the bands from 638 irreducible k-points. The sums over the Fermi surface are at 300 K, without spin–orbit coupling. The plasma frequency is Drude's, unscreened. All electrons are taken to have one mean free path λ, which isn't calculated. Correlations that make electrons heavier are left out.", "These are the figures of the magnetic order that is given, and can change much with that order."], "caution": "The crystal's structure or ground state is in some doubt; see the notes after the results.", "values": {"plasma_frequency_eV": 3.12, "rms_fermi_velocity_1e5_m_per_s": 3.91, "resistivity_times_mean_free_path_1e-16_ohm_m2": 22.3, "lowest_plasma_frequency_eV": 1.66, "highest_plasma_frequency_eV": 3.64, "resistivity_times_mean_free_path_along_best_axis_1e-16_ohm_m2": 17.0, "resistivity_times_mean_free_path_along_worst_axis_1e-16_ohm_m2": 58.7}, "structure": {"cell": {"a": 3.093, "c": 12.734}, "sites": [["Sc", "1a", 0, 0, 0], ["Sc", "2g", 0, 0, 0.3205], ["In", "1d", 0.5, 0.5, 0.5], ["Al", "2h", 0.5, 0.5, 0.1616]], "relaxed_in": "r²SCAN", "starting_structure": "a calculated one from the Alexandria database"}, "ground_state": {"method": "r²SCAN", "program": "dft", "energy_above_hull_meV_per_atom": 8, "magnetic_order": "antiferromagnetic", "kind_of_order_is_decided_in_this_method": false}, "notes_on_the_results": {"notes": ["The plasma frequency is 3.64 eV in the ab plane and 1.66 along c, with a root mean square of 3.12. On their own k-mesh, these sums have 0.50 states per eV and atom at the Fermi level.", "The resistivity times λ is 17.0 × 10⁻¹⁶ Ω m² in the ab plane and 58.7 along c, with a harmonic mean of 22.3.", "The remaining notes are on the crystal's structure and ground state.", "The magnetic order is undecided, since the lowest states are too close to rank with confidence. DFT often gives a metal weak moments that the real one lacks, so this one's may not be real."]}, "run_times": {"this_property": ["r²SCAN single point with band energies, 7 runs (12 atoms, 392 k-points, spin-polarised): from 16 s (bands at 49 k-points) to 41 s (bands at 320 k-points) on 16 vCPUs (AMD EPYC), summing to 3.8 min.", "BoltzTraP2, band interpolation and Boltzmann transport, 4 runs (12 atoms, 22 bands): from 9 s (49 irreducible k-points) to 14 s (638 irreducible k-points) on 4 vCPUs (AMD EPYC), summing to 44 s.", "Together these used 64 vCPU-minutes."]}}